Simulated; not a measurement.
{"formula": "La3Ta2As2N4", "space_group": "I4/mmm", "property": "Bader charges", "method": {"name": "r²SCAN, with Bader's analysis of the density", "program": "our DFT code", "known_error": "In our tests on over 100 crystals, our DFT code's and VASP's mean charges of an element differed by 0.01 e in the median, and by about 0.3 e at most, in perchlorates, where our DFT code's match a calculation with all the electrons."}, "notes": ["Sites are numbered by element in the order of the structure's list, and are given only where an element's atoms differ by 0.05 e or more.", "A Bader charge is not an oxidation state: in a salt it's usually smaller, and in an alloy it also counts how the atoms share the space.", "Our own script averages the atoms' charges, and gives any maximum of the density on a bond between two like atoms of a non-metal or metalloid to those atoms.", "Electrons between the atoms, as in an electride, count as an atom's unless the density has a maximum there.", "The values leave out spin–orbit coupling."], "structure": {"cell": {"a": 4.159, "c": 22.662}, "sites": [["La", "2a", 0, 0, 0], ["La", "4e", 0, 0, 0.1608], ["Ta", "4e", 0, 0, 0.4152], ["As", "4e", 0, 0, 0.3034], ["N", "8g", 0, 0.5, 0.0755]], "relaxed_in": "r²SCAN", "starting_structure": "a calculated one from the Alexandria database"}, "values": {"mean_charges_e": {"La": 1.79, "Ta": 2.04, "As": -1.31, "N": -1.71}, "charges_of_unlike_sites_e": {"La1": 1.88, "La2": 1.74}, "mean_basin_volumes_Å3": {"La": 19.3, "Ta": 13.2, "As": 28.7, "N": 13.5}}, "ground_state": {"method": "r²SCAN", "program": "our DFT code", "energy_above_hull_meV_per_atom": 95, "magnetic_order": "none"}, "run_times": {"this_property": ["Our DFT code, r²SCAN single point with Bader charges (11 atoms, 576 k-points): 34 s on 4 vCPUs (AMD EPYC)."]}}